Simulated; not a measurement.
{"series": "W(OH)* → WO* + H*, on the clean faces of conductors", "what_changes": "the face", "about": "These values are gathered from the members' own records, and the series may have further members that aren't given here. A pair of members is compared in the methods that have both. The methods disagree on it if two put it in opposite orders, each by more than any stated margin, and it's otherwise too close to tell if one is within that margin. Signs are counted likewise. A percentage is null where the mean size is within the margin. Agreement between methods doesn't show that they're right.", "quantities": [{"quantity": "the reaction's energy, in eV", "methods_and_checks": ["Plane-wave PAW DFT. rev-vdW-DF2 made the structures and vibrations, from starts that learned potentials proposed, and r²SCAN+rVV10, optB88-vdW and RPBE are single points on those structures. optB88-vdW is close kin to rev-vdW-DF2, so their agreement shows little, and RPBE has no dispersion, so it binds large fragments too weakly. A star marks what is adsorbed. Each fragment is alone in its cell on a clean face, where a film that grows is crowded and rough. Energies are electronic, with no zero-point energy unless they say so. Against 9 binding energies of H, O and small molecules on Ru, Rh and Ir, derived from measurements, the mean absolute error was 0.33 eV (29% of the mean size) in rev-vdW-DF2, 0.49 (43%) in r²SCAN+rVV10, 0.33 (29%) in optB88-vdW and 0.29 (25%) in RPBE. In rev-vdW-DF2, all of them were too strong. RPBE's error is mostly that of NH₃ and two alkanes, which it binds too weakly or not at all. In rev-vdW-DF2, 7 differences between them of over 0.2 eV (0.61 on average) were 25% off, and 100% had the right sign. So rev-vdW-DF2 missed our pass mark (0.2 eV and 25%, with differences under 50% off and 85% right in sign). Trends between faces are barely tested. No measured case had a halogen, a precursor or a large ligand, or was on Mo or a compound. In all 26 whole reactions that were checked against tabulated enthalpies (of metal halides, carbonyls and RuO₄), all four methods put the way from the gaseous precursor to the film too far uphill, by a mean 1.6 to 1.9 eV a molecule (47% to 57% of the mean size). Their spread doesn't show this error, and how it's shared among the steps is unknown."], "members": [{"member": "W(110)", "rev-vdW-DF2": -0.62, "r²SCAN+rVV10": -0.62, "optB88-vdW": -0.61, "RPBE": -0.38}, {"member": "tetragonal WSi₂(112)", "rev-vdW-DF2": -0.45, "r²SCAN+rVV10": -0.42, "optB88-vdW": -0.5, "RPBE": -0.5}], "agreement": {"margin": 0.05, "all methods but RPBE": {"on_each_member's_sign": {"agree": 2, "disagree": 0}, "on_each_pair's_order": {"agree": 1, "disagree": 0}}, "all methods": {"on_each_member's_sign": {"agree": 2, "disagree": 0}, "on_each_pair's_order": {"agree": 0, "disagree": 1}}, "r²SCAN+rVV10 against rev-vdW-DF2": {"on_each_member's_sign": {"agree": 2, "disagree": 0}, "on_each_pair's_order": {"agree": 1, "disagree": 0}, "mean_difference": 0.015, "mean_absolute_difference_as_percent_of_the_mean_size": 2.8, "mean_absolute_difference_in_changes_between_members_as_percent_of_their_mean_size": 17.6}, "optB88-vdW against rev-vdW-DF2": {"on_each_member's_sign": {"agree": 2, "disagree": 0}, "on_each_pair's_order": {"agree": 1, "disagree": 0}, "mean_difference": -0.02, "mean_absolute_difference_as_percent_of_the_mean_size": 5.6, "mean_absolute_difference_in_changes_between_members_as_percent_of_their_mean_size": 35.3}, "RPBE against rev-vdW-DF2": {"on_each_member's_sign": {"agree": 2, "disagree": 0}, "on_each_pair's_order": {"agree": 0, "disagree": 1}, "mean_difference": 0.095, "mean_absolute_difference_as_percent_of_the_mean_size": 27.1, "mean_absolute_difference_in_changes_between_members_as_percent_of_their_mean_size": 170.6}}}, {"quantity": "the barrier, as the rise from the reactants to the highest of them, the top and the products, in eV", "methods_and_checks": ["Plane-wave PAW DFT. rev-vdW-DF2 made the structures and vibrations, from starts that learned potentials proposed, and r²SCAN+rVV10, optB88-vdW and RPBE are single points on those structures. optB88-vdW is close kin to rev-vdW-DF2, so their agreement shows little, and RPBE has no dispersion, so it binds large fragments too weakly. A star marks what is adsorbed. Each fragment is alone in its cell on a clean face, where a film that grows is crowded and rough. Energies are electronic, with no zero-point energy unless they say so. Against 15 barriers of small molecules on Ru, Rh, Ir and NiAl, derived from measurements (three are those of functionals that match molecular beams, one of them RPBE), the mean absolute error was 0.41 eV (46% of the mean size) in rev-vdW-DF2, 0.50 (55%) in r²SCAN+rVV10, 0.35 (39%) in optB88-vdW and 0.16 (18%) in RPBE. On average rev-vdW-DF2 put the 7 from the gas 0.56 eV (77%) too low, the 5 splittings on the surface 0.29 eV (31%) too low and the 3 recombinations 0.28 eV (22%) too high. In rev-vdW-DF2, 29 differences between them of over 0.2 eV (0.87 on average) were 58% off, and 86% had the right sign. So rev-vdW-DF2 missed our pass mark (0.2 eV and 25%, with differences under 50% off and 85% right in sign). RPBE met it. Trends between faces are barely tested. No measured case had a halogen, a precursor or a large ligand, or was on Mo or a silicide. In all 26 whole reactions that were checked against tabulated enthalpies (of metal halides, carbonyls and RuO₄), all four methods put the way from the gaseous precursor to the film too far uphill, by a mean 1.6 to 1.9 eV a molecule (47% to 57% of the mean size). Their spread doesn't show this error, and how it's shared among the steps is unknown."], "members": [{"member": "W(110)", "rev-vdW-DF2": 0.91, "r²SCAN+rVV10": 1.05, "optB88-vdW": 0.97, "RPBE": 1.18}, {"member": "tetragonal WSi₂(112)", "rev-vdW-DF2": 1.22, "r²SCAN+rVV10": 1.34, "optB88-vdW": 1.26, "RPBE": 1.22}], "agreement": {"margin": 0.05, "all methods but RPBE": {"on_each_member's_sign": {"agree": 2, "disagree": 0}, "on_each_pair's_order": {"agree": 1, "disagree": 0}}, "all methods": {"on_each_member's_sign": {"agree": 2, "disagree": 0}, "on_each_pair's_order": {"agree": 0, "disagree": 0, "too_close_to_tell": 1}}, "r²SCAN+rVV10 against rev-vdW-DF2": {"on_each_member's_sign": {"agree": 2, "disagree": 0}, "on_each_pair's_order": {"agree": 1, "disagree": 0}, "mean_difference": 0.13, "mean_absolute_difference_as_percent_of_the_mean_size": 12.2, "mean_absolute_difference_in_changes_between_members_as_percent_of_their_mean_size": 6.5}, "optB88-vdW against rev-vdW-DF2": {"on_each_member's_sign": {"agree": 2, "disagree": 0}, "on_each_pair's_order": {"agree": 1, "disagree": 0}, "mean_difference": 0.05, "mean_absolute_difference_as_percent_of_the_mean_size": 4.7, "mean_absolute_difference_in_changes_between_members_as_percent_of_their_mean_size": 6.5}, "RPBE against rev-vdW-DF2": {"on_each_member's_sign": {"agree": 2, "disagree": 0}, "on_each_pair's_order": {"agree": 0, "disagree": 0, "too_close_to_tell": 1}, "mean_difference": 0.135, "mean_absolute_difference_as_percent_of_the_mean_size": 12.7, "mean_absolute_difference_in_changes_between_members_as_percent_of_their_mean_size": 87.1}}}]}